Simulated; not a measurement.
{"formula": "WFePt4", "space_group": "P4/mmm", "property": "Bader charges", "method": {"name": "r²SCAN, with Bader's analysis of the density", "program": "our DFT code", "known_error": "In our tests on over 100 crystals, our DFT code's and VASP's mean charges of an element differed by 0.01 e in the median, and by about 0.3 e at most, in perchlorates, where our DFT code's match a calculation with all the electrons."}, "notes": ["A Bader charge is not an oxidation state: in a salt it's usually smaller, and in an alloy it also counts how the atoms share the space.", "Our own script averages the atoms' charges, and gives any maximum of the density on a bond between two like atoms of a non-metal or metalloid to those atoms.", "Electrons between the atoms, as in an electride, count as an atom's unless the density has a maximum there.", "The values leave out spin–orbit coupling.", "The remaining notes are on the crystal's structure and ground state.", "r²SCAN puts the magnetic metals Cr, Fe and Co too low in energy beside many of their compounds, so one that has been made can seem unstable, most of all where that element is among its competing phases.", "r²SCAN can give a metal moments that are too large, or that the real one lacks, and can choose the wrong order."], "values": {"mean_charges_e": {"W": 1.04, "Fe": 0.87, "Pt": -0.48}, "mean_basin_volumes_Å3": {"W": 12.8, "Fe": 9.6, "Pt": 16.7}}, "structure": {"cell": {"a": 2.758, "c": 11.71}, "sites": [["W", "1a", 0, 0, 0], ["Fe", "1d", 0.5, 0.5, 0.5], ["Pt", "2g", 0, 0, 0.3469], ["Pt", "2h", 0.5, 0.5, 0.1641]], "relaxed_in": "r²SCAN", "starting_structure": "a calculated one from the Alexandria database"}, "ground_state": {"method": "r²SCAN", "program": "our DFT code", "energy_above_hull_meV_per_atom": 24, "magnetic_order": "antiferromagnetic"}, "run_times": {"this_property": ["Our DFT code, r²SCAN single point with Bader charges (12 atoms, 648 k-points, spin-polarised): 39 s on 16 vCPUs (AMD EPYC)."]}}